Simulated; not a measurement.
{"material": "amorphous Sb₂₉Se₇₁", "family": "infrared chalcogenide glasses", "design": {"base": "Se", "second": "Sb", "second_percent": 29, "third": null, "third_percent": 0, "fourth": null, "fourth_percent": 0}, "nominal_atomic_percent": {"Sb": 29.0, "Se": 71.0}, "method": "One cell of this glass, which learned potentials quenched from the melt and DFT then relaxed. One cell's values scatter about the glass's. The melts were cooled under a load, which was chosen to bring six trial glasses near their measured densities. So fast a quench leaves more disorder than a real glass has, and the composition may really crystallise or unmix. VASP then calculated the cells in r²SCAN+rVV10 at one k-point, without spin. A cell counts as relaxed if no force is over 0.15 eV/Å. A learned potential proposes how the ions follow a strain or a field, and directions in which it slides are pinned. That can leave one cell's modulus a fifth too high. The moduli are Voigt's averages, an upper bound. Neighbours are counted within 0.4 Å of the sum of their covalent radii but not across four-membered rings, and their means are over the atoms. The mean bond length averages each kind of bond's median. The formation energy is from the elements' crystals and molecules, whose runs had their own cutoff and k-meshes, with no correction. The electrons' responses are plain r²SCAN's. The spectrum is of independent electrons on a finer mesh, with the empty bands raised by HSE06's shift. Tauc's line is fitted where α is 100,000 to 400,000 per cm. The index is at 1550 nm, from that spectrum alone. The index leaves out the defects' absorption, below the Tauc gap or under 0.25 eV in r²SCAN. A nearly gapless cell's index can be a fifth from the others'.", "check_against_measurements": {"summary": "Against measurements on chalcogenide films and glasses, this method's mean error, and its root-mean-square error in a change, were: density 3% low and 4% (32 cases, and 1 with no value); Young's modulus 14% low and 20% (32 cases); index 7% high and 11% (18 cases); dielectric constant κ 4% high and 24% (8 cases, and 2 with no value); Tauc gap 22% low and 29% (27 cases). Over amorphous materials of all sorts, they were 1% high and 2% for 50 bond lengths, and 1% high and 13% for 53 coordination numbers. Between like materials the Tauc gap did no better than predicting no change. There were too few cases to judge dielectric constant κ. No formation energy or thermal conductivity was compared.", "properties": {"density": {"bar": "met", "least_change_taken_as_resolved": "10%"}, "Young's modulus": {"bar": "missed, with an error in a change of 20%, against a bar of 13% and 44% for predicting no change", "least_change_taken_as_resolved": "22%"}, "refractive index": {"bar": "missed, with an error in a change of 11%, against a bar of 3.5% and 22% for predicting no change", "least_change_taken_as_resolved": "13%"}, "mean bond length": {"bar": "missed, with an error in a change of 2.7% among films, against a bar of 2% and 22% for predicting no change", "least_change_taken_as_resolved": "4%"}, "mean coordination number": {"bar": "missed, with an error in a change of 13% (15% among films), against a bar of 10% and 69% for predicting no change", "least_change_taken_as_resolved": "17%"}}, "failed": {"Tauc gap, between like materials": "an error in a change of 29%, against a bar of 9% and 24% for predicting no change"}}, "atoms_in_the_cell": {"Sb": 30, "Se": 73}, "density_g_per_cm3": 5.046, "youngs_modulus_gpa": 19.584, "mean_bond_length_angstrom": 2.598, "formation_energy_ev_per_atom": -0.093, "bulk_modulus_gpa": 16.354, "shear_modulus_gpa": 7.53, "failures": [], "structure_from_the_learned_potential": {"cubic_cell_side_angstrom": 14.49, "positions_angstrom": {"Sb": [[5.523, 13.931, 2.087], [1.187, 0.306, 2.271], [11.124, 8.825, 3.105], [4.961, 4.582, 6.248], [4.522, 10.912, 13.571], [11.116, 11.722, 0.985], [13.969, 14.03, 9.934], [3.254, 3.626, 9.906], [13.216, 13.903, 4.769], [7.8, 8.568, 7.457], [11.031, 1.681, 9.528], [9.435, 7.891, 12.944], [13.929, 5.857, 2.845], [5.451, 3.232, 1.957], [3.917, 7.637, 1.056], [2.118, 2.015, 6.913], [2.724, 8.206, 11.182], [6.775, 5.727, 9.517], [0.472, 9.64, 3.458], [4.693, 0.945, 12.817], [10.987, 5.508, 5.811], [8.823, 12.718, 6.151], [4.875, 11.229, 9.555], [11.451, 14.306, 12.999], [7.294, 6.298, 3.995], [0.058, 3.438, 14.413], [10.786, 4.69, 13.69], [5.406, 11.542, 5.879], [11.387, 6.696, 9.646], [4.181, 4.822, 13.31]], "Se": [[7.809, 11.308, 8.108], [2.316, 1.368, 11.52], [1.464, 7.273, 3.848], [6.86, 8.284, 9.998], [12.363, 10.127, 11.527], [9.612, 9.614, 1.048], [6.569, 13.856, 5.455], [6.874, 1.383, 0.819], [13.966, 12.794, 2.482], [9.438, 12.986, 13.997], [8.406, 2.248, 6.737], [2.115, 9.595, 0.444], [12.994, 2.249, 11.411], [12.341, 10.827, 8.463], [13.085, 0.679, 7.815], [9.335, 5.892, 11.032], [10.56, 6.349, 2.958], [4.396, 8.906, 8.202], [4.48, 2.023, 8.121], [1.31, 4.126, 2.11], [10.042, 9.925, 11.388], [3.712, 13.55, 0.104], [12.226, 3.692, 1.132], [7.324, 13.312, 11.625], [8.915, 0.458, 8.099], [11.085, 0.568, 2.451], [13.313, 9.009, 1.559], [10.423, 8.206, 7.666], [4.157, 5.825, 8.619], [11.752, 4.547, 8.26], [3.232, 2.634, 14.358], [9.986, 13.038, 3.174], [6.854, 11.078, 12.249], [10.898, 13.71, 10.535], [13.451, 4.928, 5.278], [11.84, 7.205, 13.487], [2.292, 9.268, 7.093], [9.511, 2.144, 3.168], [13.342, 8.977, 5.473], [1.123, 8.195, 13.316], [12.638, 4.546, 11.833], [2.663, 3.961, 5.242], [5.14, 9.414, 2.6], [12.974, 11.711, 13.122], [2.134, 14.42, 9.655], [12.225, 10.98, 6.102], [14.462, 11.604, 9.089], [2.749, 10.936, 11.132], [5.057, 8.207, 13.234], [0.72, 12.704, 6.028], [2.099, 5.22, 11.78], [5.57, 3.513, 11.545], [6.798, 6.778, 1.377], [0.98, 3.571, 8.66], [5.389, 13.937, 10.469], [3.705, 12.499, 7.627], [14.406, 1.641, 4.135], [14.367, 0.864, 0.066], [1.168, 7.345, 7.792], [7.28, 4.761, 0.306], [3.608, 11.862, 3.862], [7.938, 11.075, 4.137], [4.265, 1.262, 3.412], [0.358, 7.994, 9.89], [7.826, 5.726, 7.122], [9.739, 2.014, 13.222], [8.617, 8.937, 4.66], [8.758, 2.168, 11.147], [7.0, 3.665, 4.072], [2.476, 13.712, 4.856], [4.869, 6.802, 4.765], [10.335, 2.65, 5.383], [6.359, 10.629, 1.006]]}}, "structure_relaxed_by_dft": {"cubic_cell_side_angstrom": 14.579, "positions_angstrom": {"Sb": [[5.565, 13.98, 2.128], [1.071, 0.455, 2.331], [11.251, 8.911, 3.21], [4.909, 4.579, 6.181], [4.658, 10.972, 13.472], [11.097, 11.851, 1.085], [14.127, 14.13, 10.021], [3.335, 3.585, 10.071], [13.211, 14.041, 4.832], [7.875, 8.407, 7.512], [11.268, 1.777, 9.593], [9.41, 8.214, 13.323], [14.096, 5.916, 2.853], [5.479, 3.175, 1.935], [3.85, 7.891, 1.015], [2.046, 2.148, 7.014], [2.57, 8.241, 11.247], [6.818, 5.416, 9.454], [0.47, 9.713, 3.656], [4.735, 0.904, 13.1], [11.062, 5.587, 5.58], [8.843, 12.534, 6.251], [4.773, 11.114, 9.529], [11.591, 14.184, 12.946], [7.391, 6.303, 4.037], [14.529, 3.432, 14.465], [10.767, 4.839, 13.685], [5.335, 11.614, 5.857], [11.32, 6.399, 9.855], [4.1, 4.8, 13.556]], "Se": [[7.734, 11.105, 8.164], [2.384, 1.275, 11.589], [1.557, 7.364, 3.735], [7.048, 7.937, 10.027], [12.472, 10.319, 11.579], [9.597, 9.689, 1.244], [6.678, 13.87, 5.726], [6.902, 1.358, 0.704], [14.05, 12.947, 2.586], [9.502, 13.044, 14.003], [8.644, 2.4, 6.627], [2.162, 9.831, 0.342], [13.08, 2.392, 11.536], [12.314, 11.014, 8.419], [13.228, 0.854, 7.973], [9.258, 5.937, 11.46], [10.711, 6.371, 3.019], [4.403, 8.788, 8.051], [4.455, 2.047, 8.09], [1.28, 4.128, 2.065], [10.165, 10.057, 11.602], [3.713, 13.657, 0.258], [12.213, 3.803, 1.079], [7.458, 12.964, 11.37], [9.393, 0.703, 7.967], [11.086, 0.641, 2.24], [13.407, 9.183, 1.694], [10.449, 8.114, 7.93], [4.255, 5.752, 8.774], [11.625, 4.271, 8.38], [3.139, 2.53, 14.478], [10.055, 13.231, 3.162], [6.953, 10.756, 12.003], [11.008, 13.789, 10.451], [13.556, 5.094, 5.329], [11.721, 7.292, 13.921], [2.242, 9.148, 7.145], [9.486, 2.167, 2.942], [13.362, 8.972, 5.576], [1.016, 8.443, 13.381], [12.768, 4.664, 11.869], [2.582, 4.044, 5.258], [5.265, 9.543, 2.513], [13.142, 11.939, 13.159], [2.173, 14.576, 9.61], [12.208, 11.012, 6.065], [14.462, 11.715, 9.058], [2.657, 10.937, 11.064], [5.056, 8.277, 13.295], [0.706, 13.042, 6.18], [2.141, 5.231, 11.948], [5.678, 3.624, 11.891], [7.163, 6.794, 1.402], [1.036, 3.68, 8.87], [5.342, 13.69, 10.796], [3.637, 12.446, 7.625], [14.282, 1.738, 4.171], [14.298, 0.861, 0.1], [1.117, 7.249, 7.991], [8.178, 4.95, 0.358], [3.597, 12.272, 3.87], [8.106, 11.047, 4.189], [4.408, 1.362, 3.441], [0.201, 8.02, 10.007], [7.84, 5.635, 7.054], [9.766, 2.319, 13.228], [8.74, 8.896, 4.794], [9.039, 2.416, 11.078], [7.002, 3.685, 4.049], [2.443, 14.056, 4.988], [4.948, 6.826, 4.703], [10.454, 2.759, 5.106], [6.431, 10.811, 0.897]]}}, "run_times": ["melt and quench on a learned NEP in LAMMPS, and an anneal on PET-MAD-S 1.6, 6 runs (97 to 103 atoms): 684 to 1,301 s each on 4 vCPUs (AMD EPYC, Intel Xeon).", "r²SCAN+rVV10 relaxation in VASP, 6 runs (97 to 103 atoms): 830 to 1,766 s each on 16 vCPUs (AMD EPYC, Intel Xeon).", "r²SCAN response to a field in VASP, 2 runs (97 to 103 atoms): 3,202 to 4,173 s each on 16 vCPUs (AMD EPYC).", "r²SCAN+rVV10 force constants in VASP, 2 runs (97 to 103 atoms): 620 to 712 s each on 16 vCPUs (AMD EPYC, Intel Xeon).", "r²SCAN+rVV10 elastic constants in VASP, 6 runs (97 to 103 atoms): 1,041 to 1,523 s each on 16 vCPUs (AMD EPYC, Intel Xeon).", "HSE06 levels in VASP, 4 runs (97 to 103 atoms): 150 to 359 s each on 16 vCPUs (AMD EPYC, Intel Xeon).", "r²SCAN optical spectrum in VASP, 4 runs (97 to 103 atoms): 449 to 939 s each on 16 vCPUs (AMD EPYC, Intel Xeon).", "r²SCAN response to a field in VASP, with no result, 2 runs: 60 to 80 s each on 16 vCPUs (Intel Xeon)."]}